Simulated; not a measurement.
{"formula": "LiPb2GaCl6", "space_group": "R3", "property": "Bader charges", "method": {"name": "r²SCAN+rVV10, with Bader's analysis of the density", "program": "our DFT code", "known_error": "In our tests on over 100 crystals, our DFT code's and VASP's mean charges of an element differed by 0.01 e in the median, and by about 0.3 e at most, in perchlorates, where our DFT code's match a calculation with all the electrons."}, "notes": ["A Bader charge is not an oxidation state: in a salt it's usually smaller, and in an alloy it also counts how the atoms share the space.", "Our own script averages the atoms' charges, and gives any maximum of the density on a bond between two like atoms of a non-metal or metalloid to those atoms.", "The values leave out spin–orbit coupling.", "The remaining notes are on the crystal's structure and ground state.", "Without spin–orbit coupling, the gap in r²SCAN+rVV10 of a halide of Tl or Pb is typically about 10% too narrow.", "With spin–orbit coupling a gap in r²SCAN+rVV10 is usually too narrow, so it needn't be nearer the real one than the gap without."], "structure": {"cell": {"a": 7.092, "c": 19.123}, "sites": [["Li", "3a", 0, 0, 0], ["Pb", "3a", 0, 0, 0.1989], ["Pb", "3a", 0, 0, 0.6886], ["Ga", "3a", 0, 0, 0.4912], ["Cl", "9b", 0.0065, 0.7156, 0.0906], ["Cl", "9b", 0.0398, 0.3478, 0.5995]], "relaxed_in": "r²SCAN+rVV10", "starting_structure": "a calculated one from the Alexandria database"}, "values": {"mean_charges_e": {"Li": 0.92, "Pb": 1.35, "Ga": 0.73, "Cl": -0.72}, "mean_basin_volumes_Å3": {"Li": 3.8, "Pb": 24.8, "Ga": 22.8, "Cl": 33.0}}, "ground_state": {"method": "r²SCAN+rVV10", "program": "our DFT code", "energy_above_hull_meV_per_atom": 118, "magnetic_order": "none"}, "run_times": {"this_property": ["Our DFT code, r²SCAN+rVV10 single point with Bader charges (10 atoms, 162 k-points): 60 s on 4 vCPUs (Intel Xeon)."]}}